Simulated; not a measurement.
{"fragment": "B2", "formula": "B2", "face": "NbSi₂(10-12)", "about": "Part of a survey of atoms and small clusters of C, B, Si and P, some with N or O, which a precursor or co-reactant might leave in the thermal atomic layer deposition of NbSi2 on itself. The slab was cut from the crystal at rev-vdW-DF2's lattice (a = 4.810, c = 6.607 Å), and is 7.6 Å thick, with its lowest 52% of atoms held and Si outermost. In rev-vdW-DF2 it had the lowest surface energy, by only 1 to 3%, of 24 endings of 6 low-index faces that aren't polar, each in its smallest cell, at chemical potentials midway between those of the film's equilibria with its two neighbouring solids. In rev-vdW-DF2's tests of this slab with Cl, CO and an adatom, a finer k-mesh than the energies' moved an energy of adsorption by up to 0.006 eV (0.5%), a wider cell (where the site was the same) by 0.01 eV (1.0%), and more held layers by 0.03 eV (2.5%), where the percentages are of those energies' mean size.", "method": "Plane-wave PAW DFT. rev-vdW-DF2 made the structures and vibrations, from starts that learned potentials proposed, and r²SCAN+rVV10, optB88-vdW and RPBE are single points on those structures. optB88-vdW is close kin to rev-vdW-DF2, so their agreement shows little, and RPBE has no dispersion, so it binds large fragments too weakly. A star marks what is adsorbed. Each fragment is alone in its cell on a clean face, where a film that grows is crowded and rough. Energies are electronic, with no zero-point energy unless they say so. The slab is Nb27Si60, with its lowest 45 atoms held, in a cell of 1.53 nm² by 22.5 Å, with a dipole correction. Its k-mesh is 2×2 shifted for structures and 3×3 shifted for energies, which are extrapolated from a Gaussian smearing of 0.2 eV. Each energy had a search for lower electronic states. rev-vdW-DF2's also tested for a magnet, and the other methods have spin only where it found one. Free molecules and solids were relaxed in rev-vdW-DF2 too, in cells and meshes of their own, and each method has one cutoff for them and the slab. Atoms count as bonded within 1.22 times the sum of their covalent radii plus 0.1 Å, and hollows of different stacking aren't told apart. Wavenumbers are with the slab held still, so by the reduced mass the stretch of a bond to one of its atoms is too low, by up to about half where that atom is much the lighter.", "search": "The learned potential PET-MAD relaxed 40 starts, which were made by docking it at random sites. It then tried 16 changes to the lowest. Another learned potential relaxed 48 more starts. DFT relaxed 5 of the proposed structures.", "known_errors": ["Against 9 binding energies of H, O and small molecules on Ru, Rh and Ir, derived from measurements, the mean absolute error was 0.33 eV (29% of the mean size) in rev-vdW-DF2, 0.49 (43%) in r²SCAN+rVV10, 0.33 (29%) in optB88-vdW and 0.29 (25%) in RPBE. In rev-vdW-DF2, all of them were too strong. RPBE's error is mostly that of NH₃ and two alkanes, which it binds too weakly or not at all. In rev-vdW-DF2, 7 differences between them of over 0.2 eV (0.61 on average) were 25% off, and 100% had the right sign. So rev-vdW-DF2 missed our pass mark (0.2 eV and 25%, with differences under 50% off and 85% right in sign). Trends between faces are barely tested. No measured case had a halogen, a precursor or a large ligand, or was on Mo or a compound.", "No measured case had B, Si, P, a bare cluster or a C–C scission, and the error in an energy of formation grows with each atom.", "A random 75 early fragments were searched again, about three times as hard and from another seed. In rev-vdW-DF2 that found a state over 0.1 eV lower (3% of a mean formation energy) in 6 of them, by at most 0.8 eV. The larger ones among them had had about 50 to 65 starts on PET-MAD, where later ones have 112."], "formation_energy_eV": {"reaction": "2 BH3(g) → B2* + 3 H2(g)", "rev-vdW-DF2": -1.62, "r²SCAN+rVV10": -1.6, "optB88-vdW": -1.36, "RPBE": -1.15, "range": "0.47 eV, 33% of their mean size (0.26 eV without RPBE)", "signs": "agree"}, "formation_energy_per_atom_eV": {"rev-vdW-DF2": -0.81, "r²SCAN+rVV10": -0.8, "optB88-vdW": -0.68, "RPBE": -0.58}, "in_rev-vdW-DF2": {"bonded": "B to 2 Nb and 1 Si; B to 2 Nb and 2 Si", "bonds_to_the_slab_Å": {"B1–Si(s)": [1.87], "B1–Nb(s)": [2.33, 2.36], "B2–Si(s)": [2.08, 2.12], "B2–Nb(s)": [2.39, 2.49]}, "own_bonds_Å": {"B1–B2": 1.58}, "bader_charge_e": -1.94, "bader_charges_e": {"B1": -1.16, "B2": -0.79}, "work_function_eV": {"clean": 4.98, "with_it": 4.98}, "d_band_centre_of_the_bonded_atoms_when_clean_eV": 0.6, "largest_move_of_a_slab_atom_Å": 0.32, "wavenumbers_cm-1": "295 374 403 451 586 1111", "poses_and_their_eV_above_it_on_the_structures_mesh": [["B to 2 Nb and 1 Si; B to 2 Nb and 2 Si", 0.0], ["B to 1 Nb and 3 Si; B to 2 Nb and 2 Si", 0.26], ["B to 1 Nb and 2 Si; B to 2 Nb and 1 Si", 0.28], ["B to 2 Nb and 1 Si; B to 1 Nb and 2 Si", 0.28], ["B to 2 Nb and 3 Si; B to 2 Nb and 1 Si", 0.29]], "structure_Å": "B1 0.00 0.00 0.32; B2 0.63 1.43 0.05; Nb(s) -1.25 0.88 -1.48; Nb(s) 1.78 -0.28 -1.17; Si(s) -0.69 -1.65 -0.21; Si(s) -0.26 3.25 -0.57; Si(s) 2.49 2.25 -0.38"}, "run_times": ["a search for a fragment's poses with the learned potential PET-MAD (89 atoms): 192 s on 16 vCPUs (AMD EPYC).", "relaxations with a learned potential, and not DFT (89 atoms): 5 s on one shared H100.", "rev-vdW-DF2 relaxation of a slab, 6 runs (87 to 89 atoms): 33 to 172 s each on 16 vCPUs (AMD EPYC, Intel Xeon).", "rev-vdW-DF2 single point on a slab, with a search for lower electronic states, 3 runs (87 to 89 atoms): 16 to 595 s each on 16 vCPUs (AMD EPYC, Intel Xeon).", "r²SCAN+rVV10 single point on a slab, with a search for lower electronic states, 2 runs (87 to 89 atoms): 126 to 174 s each on 16 vCPUs (AMD EPYC, Intel Xeon).", "optB88-vdW single point on a slab, with a search for lower electronic states, 2 runs (87 to 89 atoms): 36 to 128 s each on 16 vCPUs (AMD EPYC, Intel Xeon).", "RPBE single point on a slab, with a search for lower electronic states, 2 runs (87 to 89 atoms): 31 to 113 s each on 16 vCPUs (AMD EPYC, Intel Xeon).", "rev-vdW-DF2 force constants of an adsorbate by finite differences in the DFT code (89 atoms): 471 s on 16 vCPUs (Intel Xeon)."]}